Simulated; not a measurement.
{"material": "Zr5Ni4Al", "space_group": "P4/m (83)", "method": "Plane-wave PAW DFT in our DFT code, on a perfect, fully ordered crystal, which may really be disordered, or stable only at another pressure or temperature. The main method, r²SCAN, relaxed it at 0 K within its space group, and searched its primitive cell for a lower electronic or magnetic state. Its Fermi surface is in r²SCAN, PBEsol, LAK (the meta-GGA of Lebeda, Aschebrock and Kümmel), HSE06 and r²SCAN with spin–orbit coupling, all from that structure and any moments, with no further search. Spin–orbit coupling is left out unless it's named. The interpolated bands were cut into sheets at a row of energies, for a thermal mean at 295 K, and Chambers's formula was summed over the electrons' semiclassical orbits on them, without magnetic breakdown. Except in any section on phonons, the scattering isn't calculated. Every state is assumed to have either the same mean free path λ or the same relaxation time, whose size then cancels from the weak-field Hall coefficient.", "definitions": "The Hall tensor R is that of E = (R B) × J, and is negative for electrons. Its mean is a third of its trace. The Hall density is 1/|eR|, from that mean, and counts the carriers only for a single round pocket. ρλ is the resistivity times an equal path, and its mean is that of the mean conductivity. The Hall mobility is the size of the mean R over the mean resistivity, so in an anisotropic metal it mixes directions. It's left out where the anisotropy is extreme, or puts it above the mobility for every choice of axes. The ballistic conductance is per area of the named plane. x lies along a, y in the plane of a and b, and z at right angles to both.", "tests": "Our tests, as shares of a Hall tensor's largest component (or of 0.5e-10 m³/C, if that is more), for assumed scattering: in the main method, finer meshes and sheets moved about 4,000 metals' tensors at 0 K by a median 0.3%, about one in 100 by over 10%, and the worst by 56%. Our own sum over the triangles stands in for the orbits where the usual sheets failed, where ρλ differs over tenfold between directions, or where the tensors at 0 and 295 K lie very far apart. In PBEsol, VASP with BoltzTraP2 repeated 131 cells of up to 8 atoms within a median 2.5% for equal paths and 5% for equal times, though a tenth were over about 20% off, and the worst 73%. The finer settings moved the mean transverse magnetoresistance at 100 T nm by a median 0.3% of itself and up to 20%, where it's over 0.001%. HSE06's k-mesh is twice as coarse as the others', and neither it nor the phonons' meshes were tested.", "lab_check": "Our Hall coefficients missed their lab check, which was fixed beforehand for equal paths. In 15 nonmagnetic compounds at room temperature, two of them silicides and none an aluminide, the main method's differed from the measured ones by a median 59%, with one sign wrong, and 5 of 14 elements' signs were wrong too. For equal times the compounds' differed by 57%, with no sign wrong. With the phonons' own scattering they differed by 39%, with no sign wrong, in the 14 that gave a value. Most of the measurements are of films or were read off figures, and three doubtful ones were left out. Other studies of three of our worst misses, which we looked for only afterwards, differ from those used by up to tenfold and lie nearer to ours, so these figures may overstate our errors up to twofold.", "doubts": ["Some of these results are doubtful; see the notes after them."], "with_the_phonons'_scattering": "Its phonons weren't calculated, so its stability is unchecked too.", "Hall_coefficient_at_295_K_for_assumed_scattering_1e-10_m3_C": {"r²SCAN": {"equal_mean_free_paths": {"field along a": 5.52, "field along c": 1.38, "mean": 4.14}, "equal_relaxation_times": {"field along a": 2.95, "field along c": 3.79, "mean": 3.23}}, "PBEsol": {"equal_mean_free_paths": {"field along a": 4.45, "field along c": 1.92, "mean": 3.6}, "equal_relaxation_times": {"field along a": 3.58, "field along c": 4.64, "mean": 3.93}}, "LAK": {"equal_mean_free_paths": {"field along a": 5.99, "field along c": 1.01, "mean": 4.33}, "equal_relaxation_times": {"field along a": 2.42, "field along c": 2.99, "mean": 2.61}}, "HSE06": {"equal_mean_free_paths": {"field along a": 6.01, "field along c": 2.5, "mean": 4.84}, "equal_relaxation_times": {"field along a": 2.69, "field along c": 5.33, "mean": 3.57}}, "r²SCAN with spin–orbit coupling": {"equal_mean_free_paths": {"field along a": 5.35, "field along c": 1.6, "mean": 4.1}, "equal_relaxation_times": {"field along a": 2.91, "field along c": 3.94, "mean": 3.25}}}, "its_mean_for_equal_paths": {"sign": "All 5 methods with a value have it positive, though they share that assumption.", "range_across_methods_1e-10_m3_C": 1.24, "as_percent_of_their_mean_size": 30.0}, "from_that_mean": {"r²SCAN": {"sign": "as of holes", "Hall_density_1e22_per_cm3": 1.51, "Hall_density_per_atom": 0.256, "Hall_mobility_for_each_nm_of_path_cm2_V_s": 2.04}, "PBEsol": {"sign": "as of holes", "Hall_density_1e22_per_cm3": 1.73, "Hall_density_per_atom": 0.294, "Hall_mobility_for_each_nm_of_path_cm2_V_s": 1.86}, "LAK": {"sign": "as of holes", "Hall_density_1e22_per_cm3": 1.44, "Hall_density_per_atom": 0.245, "Hall_mobility_for_each_nm_of_path_cm2_V_s": 2.08}, "HSE06": {"sign": "as of holes", "Hall_density_1e22_per_cm3": 1.29, "Hall_density_per_atom": 0.219, "Hall_mobility_for_each_nm_of_path_cm2_V_s": 2.07}, "r²SCAN with spin–orbit coupling": {"sign": "as of holes", "Hall_density_1e22_per_cm3": 1.52, "Hall_density_per_atom": 0.259, "Hall_mobility_for_each_nm_of_path_cm2_V_s": 2.02}}, "by_band_in_r²SCAN_for_equal_paths": {"about": "The bands near the Fermi level, upwards in energy, but for those with next to no part. Two that a screw axis sticks together on a face of the zone count as one.", "bands": [{"percent_of_the_conductivity": 0.0, "part_of_the_mean_Hall_coefficient_1e-10_m3_C": 0.009}, {"percent_of_the_conductivity": 25.5, "part_of_the_mean_Hall_coefficient_1e-10_m3_C": 2.56}, {"percent_of_the_conductivity": 56.7, "part_of_the_mean_Hall_coefficient_1e-10_m3_C": 3.22}, {"percent_of_the_conductivity": 17.8, "part_of_the_mean_Hall_coefficient_1e-10_m3_C": -1.65}]}, "magnetoresistance": {"about": "The rise of the resistivity in a field, in % and to no finer than 0.001, for equal paths. It depends only on the field times the path. A mean is over fields and currents along x, y and z. These values have no lab check.", "transverse_mean": {"r²SCAN": {"100 T nm": 1.3, "1000 T nm": 39.0}, "PBEsol": {"100 T nm": 1.5, "1000 T nm": 40.0}, "LAK": {"100 T nm": 1.2, "1000 T nm": 39.0}, "HSE06": {"100 T nm": 1.3, "1000 T nm": 34.0}, "r²SCAN with spin–orbit coupling": {"100 T nm": 1.2, "1000 T nm": 39.0}}, "longitudinal_mean": {"r²SCAN": {"100 T nm": 0.63, "1000 T nm": 15.0}, "PBEsol": {"100 T nm": 0.73, "1000 T nm": 16.0}, "LAK": {"100 T nm": 0.58, "1000 T nm": 14.0}, "HSE06": {"100 T nm": 0.63, "1000 T nm": 11.0}, "r²SCAN with spin–orbit coupling": {"100 T nm": 0.61, "1000 T nm": 15.0}}, "in_r²SCAN_at_100_T_nm": {"field along x": {"current along x": 0.86, "current along y": 1.3, "current along z": 1.6}, "field along y": {"current along x": 1.3, "current along y": 0.86, "current along z": 1.6}, "field along z": {"current along x": 0.95, "current along y": 0.95, "current along z": 0.18}}}, "Fermi_surface": {"r²SCAN": {"rho_lambda_1e-16_ohm_m2": {"along a": 26.8, "along c": 13.7, "mean": 20.3}, "mean_speed_1e5_m_s": 2.96, "ballistic_conductance_1e15_S_m2": {"(001)": 0.463, "(100)": 0.3, "(110)": 0.305, "(101)": 0.446, "(111)": 0.432}}, "PBEsol": {"rho_lambda_1e-16_ohm_m2": {"along a": 25.7, "along c": 13.0, "mean": 19.4}, "mean_speed_1e5_m_s": 2.76, "ballistic_conductance_1e15_S_m2": {"(001)": 0.484, "(100)": 0.312, "(110)": 0.318, "(101)": 0.468, "(111)": 0.453}}, "LAK": {"rho_lambda_1e-16_ohm_m2": {"along a": 28.1, "along c": 13.8, "mean": 20.8}, "mean_speed_1e5_m_s": 2.99, "ballistic_conductance_1e15_S_m2": {"(001)": 0.46, "(100)": 0.29, "(110)": 0.295, "(101)": 0.44, "(111)": 0.424}}, "HSE06": {"rho_lambda_1e-16_ohm_m2": {"along a": 29.3, "along c": 16.7, "mean": 23.4}, "mean_speed_1e5_m_s": 3.47, "ballistic_conductance_1e15_S_m2": {"(001)": 0.386, "(100)": 0.268, "(110)": 0.276, "(101)": 0.376, "(111)": 0.366}}, "r²SCAN with spin–orbit coupling": {"rho_lambda_1e-16_ohm_m2": {"along a": 26.9, "along c": 13.7, "mean": 20.3}, "mean_speed_1e5_m_s": 2.93, "ballistic_conductance_1e15_S_m2": {"(001)": 0.463, "(100)": 0.299, "(110)": 0.304, "(101)": 0.446, "(111)": 0.431}}}, "at_0_K": {"Hall_coefficient_1e-10_m3_C": {"r²SCAN": {"equal_mean_free_paths": {"field along a": 6.02, "field along c": 0.6, "mean": 4.21}, "equal_relaxation_times": {"field along a": 3.23, "field along c": 3.5, "mean": 3.32}}}, "largest_change_of_a_component_with_finer_meshes_and_sheets_in_r²SCAN": {"equal_mean_free_paths": {"1e-10_m3_C": 0.015, "percent_of_the_largest_component": 0.2}, "equal_relaxation_times": {"1e-10_m3_C": 0.02, "percent_of_the_largest_component": 0.6}}}, "copper_calculated_likewise": {"Hall_coefficient_at_295_K_1e-10_m3_C": {"with_the_phonons'_scattering": {"r²SCAN": -0.399, "PBEsol": -0.389, "RPBE": -0.477}, "equal_mean_free_paths": {"r²SCAN": -0.357, "PBEsol": -0.358, "LAK": -0.35, "HSE06": -0.375}, "equal_relaxation_times": {"r²SCAN": -0.452, "PBEsol": -0.453, "LAK": -0.444, "HSE06": -0.472}}, "transverse_magnetoresistance_at_100_T_nm_percent": {"r²SCAN": 0.027, "PBEsol": 0.027, "LAK": 0.027, "HSE06": 0.028}}, "structure_in_r²SCAN": {"conventional_cell": {"lengths_A": [7.1645, 7.1645, 3.3125], "angles_deg": [90.0, 90.0, 90.0]}, "primitive_vectors_A": [[7.1645, 0.0, 0.0], [0.0, 7.1645, 0.0], [0.0, 0.0, 3.3125]], "fractional_sites": [["Zr", 0.0, 0.0, 0.0], ["Zr", 0.1879, 0.3524, 0.5], ["Zr", 0.8121, 0.6476, 0.5], ["Zr", 0.6476, 0.1879, 0.5], ["Zr", 0.3524, 0.8121, 0.5], ["Ni", 0.1224, 0.632, 0.0], ["Ni", 0.8776, 0.368, 0.0], ["Ni", 0.368, 0.1224, 0.0], ["Ni", 0.632, 0.8776, 0.0], ["Al", 0.5, 0.5, 0.0]]}, "notes_on_the_results": {"doubts": ["In HSE06 the program warned of a possible lower state, with a gap or unpaired spins, though true metals can get that warning too. None was searched for."]}, "run_times": ["r²SCAN relaxation of the crystal, with a search for lower electronic states, in our DFT code (10 atoms): 219 s on 32 vCPUs (AMD EPYC).", "r²SCAN Fermi sheets at 295 K, with their orbits in a magnetic field, in our DFT code (10 atoms): 179 s on 16 vCPUs (AMD EPYC).", "r²SCAN Fermi sheets at 0 K, with their orbits in a magnetic field, in our DFT code, 2 runs (10 atoms): 53 to 90 s each on 16 vCPUs (AMD EPYC, Intel Xeon).", "PBEsol Fermi sheets at 295 K, with their orbits in a magnetic field, in our DFT code (10 atoms): 141 s on 16 vCPUs (Intel Xeon).", "LAK Fermi sheets at 295 K, with their orbits in a magnetic field, in our DFT code (10 atoms): 128 s on 16 vCPUs (Intel Xeon).", "HSE06 Fermi sheets at 295 K, with their orbits in a magnetic field, in our DFT code (10 atoms): 156 s on 16 vCPUs (Intel Xeon).", "r²SCAN with spin–orbit coupling Fermi sheets at 295 K, with their orbits in a magnetic field, in our DFT code (10 atoms): 308 s on 16 vCPUs (Intel Xeon)."]}